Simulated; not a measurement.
{"formula": "Cd4TeSe3", "space_group": "R3m", "property": "point defect", "of": {"defect": "Co on Cd's site", "site": ["Cd", "3a", 0, 0, 0]}, "method": {"name": "r²SCAN+rVV10 supercell at one k-point, searched from several starting structures in PBEsol, corrected for its size, and set against HSE06's band edges", "program": "VASP 6.6.1, with our DFT code for the band edges and the permittivity, and pydefect 0.10.1 for the correction", "known_error": "Twenty-nine levels of Ti to Cu, nearly all in tetrahedral semiconductors, were 0.2 eV from measured ones on average, but both in gaps of over 3.5 eV were 0.8 too high; formation energies were 0.5 eV off for Schottky and Frenkel pairs, nearly all in halides, and a like calculation of neutral oxygen vacancies was 0.8 eV off."}, "notes": ["Where Co has a partly filled d or f shell, its levels are less sure, since r²SCAN misplaces such a shell.", "The remaining notes are on the crystal's structure and ground state.", "The ground state's two gaps alone don't show whether spin–orbit coupling has inverted the bands.", "With spin–orbit coupling a gap in r²SCAN+rVV10 is usually too narrow, unless the bands are inverted, so it needn't be nearer the real one than the gap without."], "caution": "Some of these results are doubtful; see the notes after them.", "values": {"host_band_gap_eV": 0.92, "stable_charges": [0], "transition_levels": [], "formation_energy_with_fermi_level_at_valence_band_top_eV": {"+1": 0.24, "0": 0.15, "-1": 1.48}, "formation_energy_with_fermi_level_in_mid_gap_eV": 0.15, "growth_for_these_energies": {"favours_the_defect": "most", "chemical_potentials_from_elements_at_0_K_eV": {"Co": 0.0, "Cd": -0.74}, "in_equilibrium_with": ["the phases into which the crystal would decompose, in its place", "elemental Co", "solid CdSe from the Materials Project", "solid CoTe₂ from the Materials Project"]}, "unpaired_electrons": {"0": 3}}, "structure": {"cell": {"a": 4.388, "c": 42.991}, "sites": [["Cd", "3a", 0, 0, 0], ["Cd", "3a", 0, 0, 0.2419], ["Cd", "3a", 0, 0, 0.4943], ["Cd", "3a", 0, 0, 0.747], ["Te", "3a", 0, 0, 0.3074], ["Se", "3a", 0, 0, 0.0612], ["Se", "3a", 0, 0, 0.5559], ["Se", "3a", 0, 0, 0.8085]], "relaxed_in": "r²SCAN+rVV10", "starting_structure": "a calculated one from the Alexandria database"}, "ground_state": {"method": "r²SCAN+rVV10", "program": "our DFT code", "energy_above_hull_meV_per_atom": 14, "magnetic_order": "none"}, "notes_on_the_results": {"notes": ["Charges from +3 to −1 were calculated, in a supercell of 56 atoms whose images lie 11.6 Å apart. There, at one mean-value k-point, away from Γ, VASP relaxed 25 defect structures with PBEsol, and then, with r²SCAN+rVV10, the best at each charge that the defect held. A relaxation stops, often at its first step in the second functional, once it is predicted to gain under 4 meV more in the first or 8 meV in the second, and that gain is counted. One that runs out of steps may have up to 50 meV left. The size correction (after Kumagai and Oba) uses a static permittivity of 9.8 to 10.0 by axis, from our DFT code's perturbation theory with r²SCAN. That functional gives this crystal a direct gap of only 0.53 eV, so the permittivity is a rough one, from a coarse k-mesh that avoids the points of high symmetry. Of three sites it is on the one that is lowest at a charge of +1, by 0.98 and 1.05 eV in PBEsol. Its other charges were started only there, and on another site its levels may differ. Of the four sites that Cd has, only three were calculated.", "Aligned by the mean electrostatic potential, HSE06's valence-band top lies 0.22 eV below r²SCAN+rVV10's, and its conduction-band bottom 0.24 eV above r²SCAN+rVV10's, whose gap is 0.46 eV with the supercell's settings. These values leave out spin–orbit coupling, which narrows the ground state's gap by 0.26 eV. Unless it is said below, a deep level stays put while those edges move, so its depth changes by that edge's shift.", "The defect is neutral at every Fermi level, with no level in the gap. No positive state was found to be stable in the gap (though the crossing (+1/0) lies only 0.09 eV inside the valence band). No negative state was found to be stable in the gap (though the crossing (0/−1) lies only 0.42 eV inside the conduction band).", "At a charge of 0, with three unpaired electrons and 88% of the atoms' spin on one Co, it has 1 Se at 2.41 Å and 3 Te at 2.57 Å, where Cd had 1 Se at 2.63 Å and 3 Te at 2.77 Å.", "These energies put the crystal 14 meV per atom above its competing phases of other formulas, which is within the functional's error, so it is taken as level with them, which narrows the chemical potentials' range or fixes them.", "With the Fermi level at the valence-band top, the formation energy is 2.31 eV at a charge of +3 and 1.23 eV at +2. By these runs those charges are never stable, and in a larger cell the defect may not keep them.", "Places off the site weren't searched at a charge of +1, and so small an ion may lie lower at one. Only the nearest neighbours are listed, so longer bonds may be left out.", "The remaining notes are on the crystal's structure and ground state.", "Another structure of this formula, one from the Materials Project in space group Pmm2, lies 6 meV per atom below the crystal.", "In r²SCAN+rVV10, a gap as narrow as this crystal's is often half the real one, or less."]}, "run_times": {"this_property": ["Our DFT code, r²SCAN single point, 2 runs (8 atoms): 10 s (49 k-points) and 12 s (196 k-points) on 4 vCPUs (AMD EPYC).", "Our DFT code, r²SCAN single point with band energies, 3 runs (8 atoms): from 11 s (100 k-points, bands at 4 k-points) to 22 s (98 k-points, bands at 59 k-points) on 4 vCPUs (AMD EPYC), summing to 45 s.", "Our DFT code, HSE06 single point (8 atoms, 100 k-points): 40 min on 16 vCPUs (AMD EPYC).", "Our DFT code, r²SCAN DFPT permittivity and Born charges with their ground state (8 atoms, 49 k-points): 7.3 min on 4 vCPUs (AMD EPYC).", "Our DFT code, r²SCAN DFPT Γ-point phonons with their ground state (8 atoms, 49 k-points): 9.7 min on 16 vCPUs (AMD EPYC).", "pydefect, finite-size charge corrections, 30 runs: 2 to 4 s each on 4 vCPUs, summing to 74 s.", "Its runs, timed or not, include those on the perfect crystal, and any on an element, but not those behind its hull of competing phases."]}}